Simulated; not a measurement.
{"formula": "Sc3FeGa3Ge2", "space_group": "P-62m", "property": "orbital make-up of the electronic states", "method": {"name": "r²SCAN, with Löwdin's projections of the states", "program": "our DFT code", "known_error": "In our tests on 61 crystals, our DFT code and VASP agreed within 0.05 eV on a centre and 1 point on a share nine times in ten, but another choice of orbitals often changes a share by 10 to 60% of itself, and typically moves a centre by 0.1 eV, or by 0.3 for an early metal's d and 0.7 for a metal's p."}, "notes": ["Our DFT code projects the states on free atoms' orbitals, made orthogonal by Löwdin's method, and our own script averages over energy, so counts and shares are approximate.", "A shell's centre is the mean energy of the middle 80% of its filled states, over all its element's atoms, and its marks are the means around their 10% and 90% points. Its count includes its share of the bonds, so a formally empty shell has one too.", "Energies are from the Fermi level, and states are counted down to −12 eV, or −17 for Sc 3d, Ga 4s, Ga 4p, Ge 4s and Ge 4p. A shell may have gaps between its marks, so its centre is a mean and needn't be a level. Weight in a distant band can pull a mark far out, and the centre too.", "Densities of states are of both spins, and are converged to about 5%, except beside narrow peaks and in dips. Those at the Fermi level are averaged over about 0.1 eV, so beside a steep edge they take in its tail.", "The rest of the states lies in shells that aren't named, such as most elements' outer s, or in no orbital, as between the atoms. Most metals' empty p shells aren't projected on, so their neighbours' counts and shares take in part of that weight.", "The d shell of Sc is wide enough to take in part of the neighbours' states, so its weight in the filled states and at the Fermi level can be too high.", "The remaining notes are on the crystal's structure and ground state.", "r²SCAN puts the magnetic metals Cr, Fe and Co too low in energy beside many of their compounds, so one that has been made can seem unstable, most of all where that element is among its competing phases.", "r²SCAN can give a metal moments that are too large, or that the real one lacks, and can choose the wrong order."], "values": {"filled_shells": {"Sc 3d": {"electrons_per_atom": 1.9, "centre_eV": -2.13, "lower_mark_eV": -6.5, "upper_mark_eV": -0.4}, "Fe 3d": {"electrons_per_atom": 6.9, "centre_eV": -1.61, "lower_mark_eV": -3.1, "upper_mark_eV": -0.4}, "Ga 4s": {"electrons_per_atom": 1.1, "centre_eV": -6.96, "lower_mark_eV": -10.5, "upper_mark_eV": -2.3}, "Ga 4p": {"electrons_per_atom": 2.3, "centre_eV": -3.74, "lower_mark_eV": -9.0, "upper_mark_eV": -1.0}, "Ge 4s": {"electrons_per_atom": 1.3, "centre_eV": -9.12, "lower_mark_eV": -10.9, "upper_mark_eV": -4.4}, "Ge 4p": {"electrons_per_atom": 3.2, "centre_eV": -3.18, "lower_mark_eV": -6.8, "upper_mark_eV": -1.1}}, "states_at_the_fermi_level_per_eV_per_atom": 0.24, "mean_states_per_eV_per_atom_in_ranges_from_the_fermi_level": {"−1.5 to 0 eV": 0.62, "−0.3 to 0 eV": 0.43, "0 to 0.3 eV": 0.25, "0 to 1.5 eV": 0.55}, "shares_at_the_fermi_level_percent": {"Sc 3d": 49, "Fe 3d": 28, "Ga 4p": 9, "Ge 4p": 5, "Ga 4s": 2, "the rest": 6}, "states_at_the_fermi_level_per_eV_per_atom_of_its_element": {"Sc 3d": 0.36, "Fe 3d": 0.61, "Ga 4s": 0.012, "Ga 4p": 0.067, "Ge 4s": 0.003, "Ge 4p": 0.054}}, "structure": {"cell": {"a": 6.668, "c": 3.959}, "sites": [["Sc", "3f", 0.4039, 0, 0], ["Fe", "1a", 0, 0, 0], ["Ga", "3g", 0.7667, 0, 0.5], ["Ge", "2d", "1/3", "2/3", 0.5]], "relaxed_in": "r²SCAN", "starting_structure": "a calculated one from the Alexandria database"}, "ground_state": {"method": "r²SCAN", "program": "our DFT code", "energy_above_hull_meV_per_atom": 18, "magnetic_order": "antiferromagnetic"}, "notes_on_the_results": {"notes": ["Within 1.5 eV of the Fermi level the density of states, per eV and atom and averaged over about 0.1 eV, is highest (1.09) at +1.35 eV. Within 1.5 eV of the Fermi level it is lowest (0.23) at −0.05 eV."]}, "run_times": {"this_property": ["Our DFT code, r²SCAN single point with density of states (18 atoms, 180 k-points, 1,296-point k-mesh for the density of states, spin-polarised): 48 s on 16 vCPUs (AMD EPYC)."]}}